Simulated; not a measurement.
{"formula": "Yb2MnH6", "space_group": "Fm-3m", "property": "electric field gradients and quadrupole couplings", "method": {"name": "r²SCAN", "program": "dft", "known_error": "These runs use the DFT code's usual PAW data, as the ground state did."}, "notes": ["The gradients are for atoms at rest. Vzz is the tensor's principal value of largest size. A coupling is the size of eQVzz/h, for the isotope's tabulated quadrupole moment Q (Stone, IAEA, INDC(NDS)-0833, 2021).", "Spin–orbit coupling is left out, which can move the gradients at and beside Yb. In our tests it moved some heavy elements' by next to nothing, and Bi's in Bi₂Se₃ by over half.", "The gradients are those of the magnetic state, whose order, uneven filling of the orbitals or slight distortion can give a site a gradient or an asymmetry that the structure's symmetry forbids. Where it makes a site's atoms differ, the largest is given. An NQR line leaves out the hyperfine field of that order, which would split it.", "Our tests had no ²H.", "The remaining notes are on the crystal's structure and ground state.", "r²SCAN binds trivalent Yb too weakly, by about 0.6 eV for each Yb atom beyond its usual error, and divalent YbCl₂ by 0.4, in our tests against measurement. It also puts Yb's filled 4f levels too high, which narrows the gap of a compound of divalent Yb or closes it.", "r²SCAN can give a metal moments that are too large, or that the real one lacks, and can choose the wrong order."], "caution": "The crystal's structure or ground state is in some doubt; see the notes after the results.", "structure": {"cell": {"a": 6.882}, "sites": [["Yb", "8c", 0.25, 0.25, 0.25], ["Mn", "4a", 0, 0, 0], ["H", "24e", 0.2399, 0, 0]], "relaxed_in": "r²SCAN", "starting_structure": "a calculated one from the Alexandria database"}, "values": {"sites": {"Yb": {"Vzz_1e21_V_per_m2": 0.0}, "Mn": {"Vzz_1e21_V_per_m2": 0.0}, "H": {"Vzz_1e21_V_per_m2": 0.67, "asymmetry": 0.0, "Vzz_axis": "along ⟨100⟩ (towards a neighbouring Mn)", "isotope": "2H", "quadrupole_coupling_size_MHz": 0.046, "highest_NQR_line_MHz": 0.035}}}, "ground_state": {"method": "r²SCAN", "program": "dft", "energy_above_hull_meV_per_atom": 0, "magnetic_order": "ferromagnetic", "kind_of_order_is_decided_in_this_method": false}, "notes_on_the_results": {"notes": ["Among the atoms of H, Vzz lies along 3 different directions.", "The remaining notes are on the crystal's structure and ground state.", "The magnetic order is undecided, since the lowest states are too close to rank with confidence."]}, "run_times": {"this_property": ["r²SCAN single point with electric field gradients (9 atoms, 17×17×17 k-mesh, spin-polarised): 1.8 min on 4 vCPUs (Intel Xeon).", "r²SCAN single point with electric field gradients on a coarser k-mesh as a check (9 atoms, 13×13×13 k-mesh, spin-polarised): 29 s on 4 vCPUs (Intel Xeon).", "Together these used 9.2 vCPU-minutes."]}}